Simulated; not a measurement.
{"formula": "Mg4Ga2Sn3", "space_group": "P-1", "property": "Mössbauer parameters", "of": {"nucleus": "119Sn"}, "method": {"name": "r²SCAN", "program": "dft", "known_error": "In our tests its isomer shifts missed 27 measured ones by 0.12 mm/s on average, and its splittings were typically a quarter off, and too large for tin(II)."}, "notes": ["The parameters are for atoms at rest. Velocities are for the γ ray of 23.87 keV. The splitting has the sign of eQVzz, for the excited level's tabulated quadrupole moment Q of −132 mb (Stone, IAEA, INDC(NDS)-0833, 2021). A site's number counts its element's sites in the structure's order.", "The isomer shift is against CaSnO₃ or SnO₂, from the density at the nucleus by a straight line that is fitted to the measured shifts of 27 sites. How well it ranks similar crystals hasn't been tested.", "Spin–orbit coupling is left out, which can move the gradients at and beside Sn. In our tests it moved some heavy elements' by next to nothing, and Bi's in Bi₂Se₃ by over half.", "The remaining notes are on the crystal's structure and ground state.", "The crystal's structure is within 0.1 Å of space group C2/m.", "r²SCAN puts grey tin, the reference for Sn, about 0.1 eV per atom too far below white tin, the metal (against the real difference in Mehl et al., arXiv:2010.07168). So a metal's formation energy can be about 0.1 eV too high for each Sn atom, as our fit to measured intermetallics also finds, with a wide scatter. That changes its energy above the hull only where elemental Sn is a competing phase."], "caution": "The crystal's structure or ground state is in some doubt; see the notes after the results.", "values": {"sites": {"Sn1": {"isomer_shift_mm_per_s": 2.23, "quadrupole_splitting_mm_per_s": -0.41, "Vzz_1e21_V_per_m2": 4.8, "asymmetry": 0.45, "Vzz_axis": "at 89° to its shortest bond (to Mg)"}, "Sn2": {"isomer_shift_mm_per_s": 2.26, "quadrupole_splitting_mm_per_s": 1.0, "Vzz_1e21_V_per_m2": -11.9, "asymmetry": 0.2, "Vzz_axis": "at 34° to its shortest bond (to Mg)"}}, "mean_isomer_shift_mm_per_s": 2.25}, "structure": {"cell": {"a": 5.274, "b": 5.288, "c": 9.804, "alpha": 89.6, "beta": 89.75, "gamma": 48.25}, "sites": [["Mg", "2i", 0.0806, 0.0827, 0.6834], ["Mg", "2i", 0.3056, 0.3055, 0.1045], ["Ga", "2i", 0.3919, 0.3921, 0.8055], ["Sn", "1a", 0, 0, 0], ["Sn", "2i", 0.2068, 0.2083, 0.3966]], "relaxed_in": "r²SCAN", "starting_structure": "a calculated one from the Alexandria database"}, "ground_state": {"method": "r²SCAN", "program": "dft", "energy_above_hull_meV_per_atom": 116, "magnetic_order": "none"}, "notes_on_the_results": {"notes": ["By Löwdin's projections, Sn1's valence shell holds 1.59 s and 3.30 p electrons, of which the p orbital along the axis of Vzz holds 0.99 electrons, and the two across it 1.16 each on average; Sn2's valence shell holds 1.60 s and 3.19 p electrons, of which the p orbital along the axis of Vzz holds 1.31 electrons, and the two across it 0.94 each on average. These counts move charge from anions to cations, so they compare only between sites with like neighbours, and to about 0.03 electron. In our tests such counts followed large changes of a gradient, but not always those of about 10%. In a few test crystals an s electron was worth about +3.6 mm/s of shift, and a p electron −0.4.", "The remaining notes are on the crystal's structure and ground state.", "The crystal's relaxation moved far from the starting structure."]}, "run_times": {"this_property": ["r²SCAN single point with electric field gradients, 2 runs (9 atoms): 28 s (1,080 k-points) and 47 s (2,128 k-points) on 16 vCPUs (AMD EPYC).", "r²SCAN single point (9 atoms, 480 k-points): 26 s on 16 vCPUs (Intel Xeon).", "Together these used 27 vCPU-minutes."]}}